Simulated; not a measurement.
{"formula": "RbLaP4O12", "space_group": "P2_1", "property": "relaxed structure and formation energy", "method": {"name": "r²SCAN", "program": "dft", "known_error": "On oxides and halides in our tests, it missed measured formation enthalpies by 0.07 eV per atom and volumes by 1% on average. Its competing phases and elements may have used any of our builds. Put on one zero, their energies agreed within 0.13 meV per atom in nine of ten, but about one magnetic run in fifty ended in another state."}, "notes": ["A learned potential took the relaxation's first steps, and DFT finished it. No distortion of lower symmetry was looked for, except any that an order of spins or orbitals brings, so the crystal may be unstable against one.", "The hull is built from a list of measured and predicted phases of these elements, in the same method. Most of those were relaxed by a learned potential and then loosely by DFT, which in a few left the potential's cell as it was.", "A label such as P1 counts that element's sites, in the structure's order.", "The formation energy is relative to bcc Rb, double hcp La, black P (measured enthalpies usually start from red P or else from white P, which lies higher) and O₂ molecules.", "The gap in r²SCAN is typically 20 to 30% too narrow, by our tests."], "structure": {"cell": {"a": 7.395, "b": 8.552, "c": 8.199, "beta": 92.04}, "sites": [["Rb", "2a", 0.225, -0.0021, 0.2817], ["La", "2a", 0.2663, 0.7085, 0.7575], ["P", "2a", 0.0652, 0.0857, 0.8999], ["P", "2a", 0.1247, 0.4578, 0.3913], ["P", "2a", 0.3946, 0.2859, 0.8965], ["P", "2a", 0.4991, 0.5641, 0.3748], ["O", "2a", 0.0401, 0.305, 0.3482], ["O", "2a", 0.0441, 0.5918, 0.2719], ["O", "2a", 0.0621, 0.6191, 0.9675], ["O", "2a", 0.1163, 0.5167, 0.5615], ["O", "2a", 0.1803, 0.9443, 0.9234], ["O", "2a", 0.1874, 0.2371, 0.8703], ["O", "2a", 0.3303, 0.4514, 0.3378], ["O", "2a", 0.3352, 0.9649, 0.6199], ["O", "2a", 0.4101, 0.4457, 0.827], ["O", "2a", 0.4575, 0.2556, 0.0682], ["O", "2a", 0.4669, 0.6638, 0.5201], ["O", "2a", 0.491, 0.6679, 0.2128]], "relaxed_in": "r²SCAN", "before_relaxation": {"source": "a guess, made by putting other elements into another crystal's structure, and relaxing or resizing it with learned potentials", "space_group": "P2_1", "cell": {"a": 7.417, "b": 8.585, "c": 8.198, "beta": 91.92}, "sites": [["Rb", "2a", 0.2257, 0, 0.2831], ["La", "2a", 0.2662, 0.7086, 0.7578], ["P", "2a", 0.0686, 0.0856, 0.9016], ["P", "2a", 0.1208, 0.4609, 0.3912], ["P", "2a", 0.3969, 0.286, 0.8961], ["P", "2a", 0.4968, 0.5627, 0.3751], ["O", "2a", 0.0355, 0.3084, 0.351], ["O", "2a", 0.0408, 0.5928, 0.2699], ["O", "2a", 0.0583, 0.6171, 0.9648], ["O", "2a", 0.1132, 0.5213, 0.5608], ["O", "2a", 0.1835, 0.9446, 0.9232], ["O", "2a", 0.1899, 0.2369, 0.8739], ["O", "2a", 0.3265, 0.4527, 0.3378], ["O", "2a", 0.3397, 0.962, 0.6209], ["O", "2a", 0.4108, 0.4451, 0.8258], ["O", "2a", 0.4619, 0.2568, 0.0673], ["O", "2a", 0.4674, 0.6611, 0.5218], ["O", "2a", 0.4907, 0.6677, 0.2142]]}}, "values": {"formation_energy_eV_per_atom": -2.665, "energy_above_hull_meV_per_atom": 0, "cohesive_energy_eV_per_atom": 5.57, "band_gap_eV": 5.84, "gap_is_direct": true, "least_direct_gap_eV": 5.84, "density_g_per_cm3": 3.46, "volume_Å3_per_atom": 14.39, "magnetic_order": "none", "dimensions_of_bonding": 3, "is_polar": true, "nearest_neighbours_Å": {"P–O": 1.49, "La–O": 2.45, "Rb–O": 2.88}, "neighbours": {"Rb": "10 O at 2.88 to 3.72 Å [4 more O at 3.86 to 3.98 Å]", "La": "8 O at 2.45 to 2.54 Å", "P1, P2, P3 and P4": "4 O at 1.49 to 1.61 Å", "O1, O3, O4, O5, O8, O9 and O11": "1 P at 1.49 Å, 1 La at 2.45 to 2.54 Å and 1 Rb at 2.88 to 3.10 Å", "O2 and O12": "2 P at 1.60 to 1.61 Å (133 to 144° apart) and 1 Rb at 3.50 to 3.72 Å", "O6 and O7": "2 P at 1.60 Å (132 to 137° apart)", "O10": "1 P at 1.49 Å, 1 La at 2.48 Å and 1 Rb at 3.33 Å"}, "shortest_distances_of_other_pairs_Å": {"Rb–P": 3.39}, "lowest_mixture_of_other_formulas": [{"formula": "LaP3O9", "space_group": "C222_1", "share_of_atoms": 0.722, "formation_energy_eV_per_atom": -2.729, "structure_is_from": "the Materials Project"}, {"formula": "RbPO3", "space_group": "P2_1/c", "share_of_atoms": 0.278, "formation_energy_eV_per_atom": -2.446, "structure_is_from": "the Materials Project"}], "energy_above_that_mixture_meV_per_atom": -14}, "notes_on_the_results": {"notes": ["Through its 8 O, La shares corners with 8 P. Through its 4 O, each P shares corners with 2 La and 2 P (P–O–P 132 to 144°). That count leaves out Rb.", "Another structure of this formula, one built by analogy with a form of RbSmP₄O₁₂, in space group C2/c, lies 2 meV per atom below the crystal, which counts as a tie, and has nearly the same volume.", "The relaxed crystal is itself among the listed phases, one built by analogy with a form of KLaP₄O₁₂.", "No moments survive from a start with parallel spins.", "The band gap is direct, at the zone-boundary point k = (0.5, 0, −0.5). The conduction bands are as low at Γ, to within 0.01 eV. Here k is in the reciprocal axes of the conventional cell."]}, "run_times": {"relaxation_and_ground_state": ["The learned potential PET-MAD, first guess at the structure, which DFT may not use (36 atoms): 21 s on 4 vCPUs (Intel Xeon).", "r²SCAN single point, 2 runs (36 atoms): 24 s (3×3×3 k-mesh, spin-polarised) and 38 s (90 k-points) on 16 vCPUs (Intel Xeon).", "r²SCAN relaxation (36 atoms, 3×3×3 k-mesh, 7 steps): 18 s on 16 vCPUs (Intel Xeon).", "r²SCAN single point with band energies, 2 runs (36 atoms, 3×3×3 k-mesh): 36 s (bands at 32 k-points) and 47 s (bands at 57 k-points) on 16 vCPUs (Intel Xeon).", "Together these used 45 vCPU-minutes."]}}